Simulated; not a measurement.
{"step": "Ir(C2H4)2(acac)* → Ir(C2H4)2* + acac*", "covered_by": "NH*, 14 in the cell, or 7.7 a nm²", "abbreviations": {"acac": "acetylacetonate, C5H7O2"}, "face": "Ir(211)", "about": "Part of a network of reactions for the thermal atomic layer deposition of Ir on itself. The slab was cut from the crystal at rev-vdW-DF2's lattice (a = 3.859 Å), and is 8.5 Å thick, with its lowest 50% of atoms held. It has (111) terraces three atoms wide, between (100) steps. In rev-vdW-DF2's tests of this slab with Cl, CO and an adatom, a finer k-mesh than the energies' moved an energy of adsorption by up to 0.008 eV (0.4%), a wider cell (where the site was the same) by 0.009 eV (0.5%), and more held layers by 0.02 eV (1.2%), where the percentages are of those energies' mean size.", "method": "Plane-wave PAW DFT in our DFT code. rev-vdW-DF2 made the structures and vibrations, from starts that learned potentials proposed, and r²SCAN+rVV10, optB88-vdW and RPBE are single points on those structures. optB88-vdW is close kin to rev-vdW-DF2, so their agreement shows little. RPBE has no dispersion, so it binds large fragments too weakly, to the slab and to each other. A star marks what is adsorbed. Energies are electronic, with no zero-point energy unless they say so. PET-MAD ran with D3 dispersion. The slab is Ir120, with its lowest 60 atoms held, in a cell of 1.82 nm² by 27.5 Å, with a dipole correction. Its k-mesh is 2×2 shifted for structures and 2×2 shifted for energies, which are extrapolated from a Gaussian smearing of 0.2 eV. Each energy had a search for lower electronic states. rev-vdW-DF2's also tested for a magnet, and the other methods have spin only where it found one. In a bond or a structure the slab's atoms are marked (s) and the layer's (l), and z is from the slab's highest atom under the layer alone. Atoms count as bonded within 1.22 times the sum of their covalent radii plus 0.1 Å, and hollows of different stacking aren't told apart. Wavenumbers are with the slab held still, so by the reduced mass the stretch of a bond to one of its atoms is too low, by up to about half where that atom is much the lighter. The layer is held still too, so the stretch of a heavy atom's bond to one of its light atoms can be several times too low. The layer's copies are spectators, and whatever the equation names is added to them. Every structure has that same count, which stay whole on the slab but are arranged anew, and its energy is taken against the layer alone, as its own search arranged it, which needn't be the lowest way. What is added can squeeze the spectators into the rest of a small cell, which can cost more than on a wide face at this coverage. Only a metal atom that is added, bare or in a complex, may bond to spectators, and not if one of its ligands is their like. Any other bond to one counts as another species, and so as another step. Whether such a layer would form, or last at a process's temperature, isn't tested here. Each reactant and product is at its lowest found, in a cell of its own with the whole layer. But Ir(C2H4)2(acac)* was sought by landing the free molecule, so a lower form may lie behind a barrier. A path may pass through such a form, and the values still count from the given one.", "the_layer_alone_in_rev-vdW-DF2": {"copies_by_their_bonds": {"N to 2 Ir": 7, "N to 3 Ir": 7}}, "search": "The learned potential PET-MAD began 32 scans, tried tops in 128 further arrangements of the spectators, and refined the lowest. Another search began from a low pose of Ir(C2H4)2(acac)* that DFT had relaxed. DFT tried only the lowest few paths, and a lower one may exist. Moves between sites, of the spectators too, are taken to be faster than the step.", "known_errors": ["Against 15 barriers of small molecules on Ru, Rh, Ir and NiAl, derived from measurements (three are those of functionals that match molecular beams, one of them RPBE), the mean absolute error was 0.41 eV (46% of the mean size) in rev-vdW-DF2, 0.50 (55%) in r²SCAN+rVV10, 0.35 (39%) in optB88-vdW and 0.16 (18%) in RPBE. On average rev-vdW-DF2 put the 7 from the gas 0.56 eV (77%) too low, the 5 splittings on the surface 0.29 eV (31%) too low and the 3 recombinations 0.28 eV (22%) too high. In rev-vdW-DF2, 29 differences between them of over 0.2 eV (0.87 on average) were 58% off, and 86% had the right sign. So rev-vdW-DF2 missed our pass mark (0.2 eV and 25%, with differences under 50% off and 85% right in sign). RPBE met it. Trends between faces are barely tested. No measured case had a halogen, a precursor or a large ligand, or was on Mo or a silicide.", "In all 26 whole reactions that were checked against tabulated enthalpies (of metal halides, carbonyls and RuO₄), all four methods put the way from the gaseous precursor to the film too far uphill, by a mean 1.6 to 1.9 eV a molecule (47% to 57% of the mean size). Their spread doesn't show this error, and how it's shared among the steps is unknown.", "That check is of clean faces. Among spectators only two values were checked, water's binding among O on Ru and CO's barrier to burning among O on Rh (with 0.44 of a layer, against the measured 0.5), and the mean absolute error was 0.18 eV (20% of the mean size) in rev-vdW-DF2, 0.33 (37%) in r²SCAN+rVV10, 0.18 (21%) in optB88-vdW and 0.27 (30%) in RPBE. These are too few for a pass.", "A lower arrangement may exist. A fragment that is no step's reactant has seldom had such a start.", "Of 161 random states and tops on covered faces, a search twice as long from another seed found one lower by over 0.1 eV for 29 (18%), by 1.12 eV at most, and only a higher one for 25. It found one for 1 of the 2 that had none.", "In 14 random cases with no spin in the narrower cells, VASP's r²SCAN+rVV10 gave the saddles' heights over their two ends within 0.008 eV of this program's on average (1.0% of their mean size), and 0.04 eV at worst."], "outcome": "The top is a saddle that was converged on DFT's forces, with a negative curvature along its mode. DFT relaxations from its two sides gave the structures before and after it. Those could stop at 0.05 eV/Å, so either may be a shelf and no true minimum. It's the highest point of a path of several stages, not all of which DFT followed. The reactants are still whole on both sides of this saddle, so it only changes how they're bound. A further search went on from there towards the products, and its top lies 0.30 eV lower in rev-vdW-DF2.", "top_above_the_reactants_eV": {"covered": {"rev-vdW-DF2": 1.03, "r²SCAN+rVV10": 0.7, "optB88-vdW": 1.21, "RPBE": 2.31, "range": "1.61 eV, 123% of their mean size (0.51 eV without RPBE)"}}, "top_above_the_free_molecule_eV": {"covered": {"rev-vdW-DF2": -0.42, "r²SCAN+rVV10": -1.07, "optB88-vdW": -0.47, "RPBE": 2.8, "range": "3.87 eV, 325% of their mean size (0.65 eV without RPBE)", "signs": "differ, but only by RPBE's"}, "clean": {"rev-vdW-DF2": -3.16, "r²SCAN+rVV10": -3.75, "optB88-vdW": -3.17, "RPBE": -0.71}}, "rise_of_the_top_from_the_clean_face_eV": {"rev-vdW-DF2": 2.73, "r²SCAN+rVV10": 2.68, "optB88-vdW": 2.7, "RPBE": 3.51, "range": "0.83 eV, 29% of their mean size (0.05 eV without RPBE)", "signs": "agree"}, "entrance": "PET-MAD pressed the molecule through the layer onto the slab and lifted it off in several ways, and DFT relaxed only the highest point of the lowest one or two, with the height of its centre held and springs that keep its bonds from stretching far, which can raise it. A point whose layer then moved by over 0.8 Å is passed over, so the easiest way in may be lower. It lay 4.1 Å from the slab, and at -0.35 eV against the free molecule in rev-vdW-DF2. So no clear barrier over the gas was seen, but the potential may hide one further in. The layer moved by up to 0.5 Å in that relaxation, so a point further in may lie higher.", "rates": {"about": "By transition-state theory, at kT/h over the highest in free energy of the top and the two sides, with no tunnelling, diffusion or count of equivalent paths. Where two fragments meet, a constant is per site, and is to be multiplied by both coverages. The adsorbate's atoms vibrate harmonically on a rigid slab, with imaginary modes and those under 50 cm⁻¹ raised to that, which understates the entropy of what is loosely bound. They leave out the layer's own vibrations and the entropy of its arrangements. The products apart have no energy here, so no rise to them is counted.", "°C": [200, 300, 400], "forward": {"rev-vdW-DF2_zero_point_change_to_the_top_eV": -0.04, "rev-vdW-DF2_prefactor_over_the_top_at_300_°C_per_s": "1.1e+11", "log10_rate_constant_per_s": {"rev-vdW-DF2": [0.4, 2.3, 3.6], "r²SCAN+rVV10": [4.0, 5.2, 6.1], "optB88-vdW": [-1.4, 0.8, 2.3], "RPBE": [-13.2, -9.0, -6.0], "range": [17.2, 14.2, 12.1], "range_without_RPBE": [5.4, 4.4, 3.8]}}, "from_the_gas": {"about": "Of an ideal gas that is trapped at every collision, and then either leaves or takes this step, on 15 sites a nm². It assumes a free way to where the path begins, which may be a ready hole in the layer, so the real chance may be orders of magnitude lower.", "collisions_per_site_and_s_at_10_Pa": [4300.0, 3900.0, 3600.0], "log10_chance_per_collision_if_the_way_in_is_free": {"rev-vdW-DF2": [-3.3, -4.0, -4.5], "r²SCAN+rVV10": [0.0, 0.0, -0.2], "optB88-vdW": [-2.8, -3.6, -4.1], "RPBE": [-37.6, -32.3, -28.6], "range": [37.6, 32.3, 28.4], "range_without_RPBE": [3.3, 4.0, 4.3]}}}, "in_rev-vdW-DF2": {"apart": {"Ir(C2H4)2(acac)*": "no bond to the slab; Ir to a spectator's N"}, "along_the_path": {"before": {"eV_against_the_top_on_the_structures_mesh": -0.02, "parting_Ir1–O19_Å": 2.25, "bonded": "Ir to 2 Ir; C to 1 Ir (×2); O to 1 Ir"}, "top": {"eV_against_the_top_on_the_structures_mesh": 0.0, "parting_Ir1–O19_Å": 2.28, "bonded": "Ir to 3 Ir; C to 1 Ir (×2); O to 1 Ir"}, "after": {"eV_against_the_top_on_the_structures_mesh": -0.34, "parting_Ir1–O19_Å": 2.22, "bonded": "Ir to 3 Ir; C to 1 Ir (×2); O to 1 Ir"}}, "at_the_top": {"bonds_to_the_slab_Å": {"Ir1–Ir(s)": [2.66, 2.8, 2.99], "C20–Ir(s)": [2.2], "C22–Ir(s)": [2.15], "O27–Ir(s)": [2.07]}, "own_bonds_Å": {"Ir1–C2": 2.12, "Ir1–C5": 2.14, "C2–C5": 1.42, "Ir1–C8": 2.13, "Ir1–C11": 2.12, "C8–C11": 1.43, "C14–C18": 1.51, "Ir1–O19": 2.28, "C18–O19": 1.26, "C18–C20": 1.44, "C20–C22": 1.45, "C22–C23": 1.51, "C22–O27": 1.39}, "bader_charge_e": -0.27, "bader_charges_e": {"Ir1": 0.63, "C2": -0.09, "C5": -0.09, "C8": -0.1, "C11": -0.07, "C14": -0.01, "C18": 0.82, "O19": -1.1, "C20": -0.12, "C22": 0.44, "C23": 0.04, "O27": -0.99}, "work_function_eV": {"the_layer_alone": 3.64, "with_it": 3.49}, "wavenumbers_cm-1": "75i 51 71 92 100 108 114 123 141 155 160 177 184 189 222 235 244 279 331 347 391 400 414 442 505 513 521 533 581 637 751 767 794 799 812 832 877 895 912 947 973 979 988 995 1000 1012 1016 1093 1167 1180 1181 1188 1205 1238 1330 1336 1395 1407 1409 1412 1416 1431 1438 1457 1472 1477 2907 2914 2977 2982 2992 2996 3002 3009 3020 3039 3049 3069 3074 3088 3094", "to_the_nearest_spectators_Å": ["H25–H(l) 1.92", "H13–H(l) 1.98", "H25–H(l) 2.13"], "structure_Å": "Ir1 0.00 0.00 1.94; C2 -1.80 -0.95 2.52; H3 -2.14 -0.58 3.48; H4 -2.50 -0.85 1.69; C5 -0.77 -1.93 2.44; H6 -0.73 -2.62 1.60; H7 -0.33 -2.31 3.37; C8 0.40 0.32 4.00; H9 -0.31 -0.18 4.68; H10 0.52 1.39 4.19; C11 1.46 -0.43 3.41; H12 2.39 0.08 3.12; H13 1.59 -1.48 3.69; C14 -2.50 3.74 2.71; H15 -3.35 3.57 2.02; H16 -2.79 3.35 3.70; H17 -2.31 4.81 2.79; C18 -1.30 2.97 2.23; O19 -1.48 1.73 2.04; C20 -0.08 3.71 2.02; H21 -0.09 4.71 2.45; C22 1.26 3.19 1.75; C23 2.43 3.91 2.37; H24 2.57 3.58 3.42; H25 3.34 3.69 1.80; H26 2.26 5.00 2.36; O27 1.50 1.82 1.71; Ir(s) -0.85 -0.51 -0.88; Ir(s) 0.98 1.24 -0.21; Ir(s) 1.49 -1.36 -0.01; Ir(s) 0.44 3.91 -0.10; H(l) 4.84 4.86 1.57; H(l) 2.01 -2.71 2.19; H(l) 3.95 1.81 1.01"}}, "notes": ["Ir(C2H4)2(acac)* is bound differently on the clean face (Ir to 2 Ir; C to 1 Ir (×3); H to 1 Ir; O to 1 Ir (×2)), so the two faces' values are of unlike states.", "The two faces' tops are bound in unlike ways, so their difference includes a change of path.", "Where a top lies below the reactants or the products, the barrier is only the rise to the higher of those.", "In RPBE the reactant lies above the free molecule at this structure, so barriers and rates from that state mean little there."], "doubts": ["Some of these results are doubtful; see the notes after them."], "notes_on_the_results": {"doubts": ["On PET-MAD 16 of 112 starts of Ir(C2H4)2(acac)* on the clean face broke up, so it may split as it lands. Its state is only the lowest that stayed whole."]}, "run_times": ["a search for a fragment's layers with the learned potential PET-MAD (200 atoms): 4,865 s on 16 vCPUs (AMD EPYC).", "anneals by molecular dynamics, and relaxations with a learned potential, and not DFT (148 atoms): 34 s on one shared H100.", "relaxations with a learned potential, and not DFT (148 atoms): 1 s on one shared H100.", "rev-vdW-DF2 relaxation of a slab in our DFT code, 4 runs (148 atoms): 391 to 1,111 s each on 16 vCPUs (AMD EPYC, Intel Xeon).", "rev-vdW-DF2 single point on a slab in our DFT code, with a search for lower electronic states, 4 runs (148 to 175 atoms): 205 to 829 s each on 16 vCPUs (AMD EPYC, Intel Xeon).", "a search for a fragment's poses with the learned potential PET-MAD (147 atoms): 2,318 s on 16 vCPUs (AMD EPYC).", "a search for a step's saddles with the learned potential PET-MAD, 4 runs (147 to 175 atoms): 3,920 to 7,612 s each on 16 vCPUs (AMD EPYC).", "a search for a fragment's poses among spectators with the learned potential PET-MAD (175 atoms): 2,893 s on 16 vCPUs (AMD EPYC).", "rev-vdW-DF2 search for a saddle and its ends in our DFT code, with the learned potential PET-MAD choosing the steps, 3 runs (175 atoms): 5,108 to 5,689 s each on 16 vCPUs (AMD EPYC, Intel Xeon).", "r²SCAN+rVV10 single point on a slab in our DFT code, with a search for lower electronic states, 2 runs (148 to 175 atoms): 312 to 483 s each on 16 vCPUs (AMD EPYC, Intel Xeon).", "optB88-vdW single point on a slab in our DFT code, with a search for lower electronic states, 2 runs (148 to 175 atoms): 103 to 169 s each on 16 vCPUs (AMD EPYC, Intel Xeon).", "RPBE single point on a slab in our DFT code, with a search for lower electronic states, 2 runs (148 to 175 atoms): 74 to 305 s each on 16 vCPUs (AMD EPYC, Intel Xeon).", "rev-vdW-DF2 force constants of an adsorbate by finite differences in our DFT code, 5 runs (175 atoms): 1,715 to 5,202 s each on 16 vCPUs (AMD EPYC, Intel Xeon)."]}